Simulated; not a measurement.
{"series": "Core levels after adsorption of RuO4 on hydroxylated HfO₂", "what_changes": "its form and face", "about": "These values are gathered from the members' own records, and the series may have further members that aren't given here. A pair of members is compared in the methods that have both. The methods disagree on it if two put it in opposite orders, each by more than any stated margin, and it's otherwise too close to tell if one is within that margin. Signs are counted likewise. A percentage is null where the mean size is within the margin. Agreement between methods doesn't show that they're right.", "quantities": [{"quantity": "O 1s binding energy from the clean face's vacuum level, in eV", "methods_and_checks": ["Plane-wave PAW DFT in VASP 6.6.1, as the difference of total energies with and without a core hole, corrected on a surface for the hole's periodic images. Each functional takes the same structure, which r²SCAN+rVV10 in our DFT code relaxed, mostly from a learned potential's proposal. Each element's binding energies are tied to one measured line, so the functionals' agreement on their size shows little, and it's their changes between members that test them. The runs have a frozen core, and on our test molecules r²SCAN's 2p shifts of Al, Si, P and S were on average 6 to 7% larger than all-electron PySCF's, by up to 0.6 eV, and some metals' were off by as large a share or more. A small shift whose initial- and final-state parts nearly cancel can be off by a larger one. A member with unlike atoms of an element gives the sort that its note names. Unless the quantity names an element, that atom can be of another element from one member to the next, as the one that binds comes first. Outside metals each face has its own zero, its vacuum level, so a change of binding energy between faces includes that of their potentials, and spectra wouldn't show it as it stands. Members can differ in their site and coverage, and their own records have the known errors."], "members": [{"member": "hydroxylated monoclinic HfO₂(-111), with 2.3 terminal OH and 2.3 bridging OH per nm²", "note": "1s of O in RuO4, bonded to Ru, and to Hf of the surface; its own record has a doubt; its sort is unchecked against measurements. Its energy was slow to settle, probably as electrons drifted into a level that the hole pulls down, so every functional's value may include some or all of that transfer.", "HSE06": 535.74, "PBEsol": 535.73}, {"member": "hydroxylated monoclinic HfO₂(001), with 7.6 bridging OH per nm²", "note": "1s of O in RuO4, bonded to Ru, and to Hf of the surface; its own record has a doubt; its sort is unchecked against measurements. Its energy was slow to settle, probably as electrons drifted into a level that the hole pulls down, so every functional's value may include some or all of that transfer. Its values, but for PBEsol's, are from a second start, which stops sooner, with less transfer of electrons, and where a transfer is real the first may be the better.", "HSE06": 537.19, "PBEsol": 537.04}]}, {"quantity": "shift from free RuO4's O bonded to Ru, in eV", "methods_and_checks": ["Plane-wave PAW DFT in VASP 6.6.1, as the difference of total energies with and without a core hole, corrected on a surface for the hole's periodic images. Each functional takes the same structure, which r²SCAN+rVV10 in our DFT code relaxed, mostly from a learned potential's proposal. Each element's binding energies are tied to one measured line, so the functionals' agreement on their size shows little, and it's their changes between members that test them. The runs have a frozen core, and on our test molecules r²SCAN's 2p shifts of Al, Si, P and S were on average 6 to 7% larger than all-electron PySCF's, by up to 0.6 eV, and some metals' were off by as large a share or more. A small shift whose initial- and final-state parts nearly cancel can be off by a larger one. A member with unlike atoms of an element gives the sort that its note names. Unless the quantity names an element, that atom can be of another element from one member to the next, as the one that binds comes first. Outside metals each face has its own zero, its vacuum level, so a change of binding energy between faces includes that of their potentials, and spectra wouldn't show it as it stands. Members can differ in their site and coverage, and their own records have the known errors."], "members": [{"member": "hydroxylated monoclinic HfO₂(-111), with 2.3 terminal OH and 2.3 bridging OH per nm²", "note": "1s of O in RuO4, bonded to Ru, and to Hf of the surface; counted from free RuO4's O bonded to Ru; its own record has a doubt; its sort is unchecked against measurements. Its energy was slow to settle, probably as electrons drifted into a level that the hole pulls down, so every functional's value may include some or all of that transfer.", "r²SCAN": -3.72, "HSE06": -3.64, "PBEsol": -3.69}, {"member": "hydroxylated monoclinic HfO₂(001), with 7.6 bridging OH per nm²", "note": "1s of O in RuO4, bonded to Ru, and to Hf of the surface; counted from free RuO4's O bonded to Ru; its own record has a doubt; its sort is unchecked against measurements. Its energy was slow to settle, probably as electrons drifted into a level that the hole pulls down, so every functional's value may include some or all of that transfer. Its values, but for PBEsol's, are from a second start, which stops sooner, with less transfer of electrons, and where a transfer is real the first may be the better.", "HSE06": -2.19, "PBEsol": -2.37}]}, {"quantity": "shift from the substrate's own line, of a surface atom that the species has changed, in eV", "methods_and_checks": ["Plane-wave PAW DFT in VASP 6.6.1, as the difference of total energies with and without a core hole, corrected on a surface for the hole's periodic images. Each functional takes the same structure, which r²SCAN+rVV10 in our DFT code relaxed, mostly from a learned potential's proposal. Each element's binding energies are tied to one measured line, so the functionals' agreement on their size shows little, and it's their changes between members that test them. The runs have a frozen core, and on our test molecules r²SCAN's 2p shifts of Al, Si, P and S were on average 6 to 7% larger than all-electron PySCF's, by up to 0.6 eV, and some metals' were off by as large a share or more. A small shift whose initial- and final-state parts nearly cancel can be off by a larger one. A member with unlike atoms of an element gives the sort that its note names. Unless the quantity names an element, that atom can be of another element from one member to the next, as the one that binds comes first. Outside metals each face has its own zero, its vacuum level, so a change of binding energy between faces includes that of their potentials, and spectra wouldn't show it as it stands. Members can differ in their site and coverage, and their own records have the known errors."], "members": [{"member": "hydroxylated monoclinic HfO₂(-111), with 2.3 terminal OH and 2.3 bridging OH per nm²", "note": "4f7/2 of surface Hf bonded to 6 O, and to O of the species; its sort is unchecked against measurements", "r²SCAN": -0.03, "HSE06": -0.02, "PBEsol": -0.03}, {"member": "hydroxylated monoclinic HfO₂(001), with 7.6 bridging OH per nm²", "note": "4f7/2 of surface Hf bonded to 6 O, and to O of the species; its sort is unchecked against measurements", "r²SCAN": 0.12, "HSE06": 0.14, "PBEsol": 0.12}], "agreement": {"margin": 0.1, "all methods": {"on_each_member's_sign": {"agree": 1, "disagree": 0, "too_close_to_tell": 1}, "on_each_pair's_order": {"agree": 1, "disagree": 0}}, "HSE06 against r²SCAN": {"on_each_member's_sign": {"agree": 1, "disagree": 0, "too_close_to_tell": 1}, "on_each_pair's_order": {"agree": 1, "disagree": 0}, "mean_difference": 0.015, "mean_absolute_difference_as_percent_of_the_mean_size": null, "mean_absolute_difference_in_changes_between_members_as_percent_of_their_mean_size": 6.7}, "PBEsol against r²SCAN": {"on_each_member's_sign": {"agree": 1, "disagree": 0, "too_close_to_tell": 1}, "on_each_pair's_order": {"agree": 1, "disagree": 0}, "mean_difference": 0.0, "mean_absolute_difference_as_percent_of_the_mean_size": null, "mean_absolute_difference_in_changes_between_members_as_percent_of_their_mean_size": 0.0}}}]}